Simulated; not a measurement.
{"material": "amorphous SiO₂/largely crystalline HfO₂ with an oxide layer of Be", "family": "dipole layers between amorphous silica and largely crystalline hafnia", "design": {"dopant": "Be", "codopant": null, "share": 50}, "added_cations_1e14_per_cm2": {"Be": 7.26}, "method": "Learned potentials made this structure. NEP89 quenched the two films, and PET-MAD relaxed them, and then, with every mass set to 25 u, melted the middle of the stack at 5000 K, held it at 3200 K for 4.5 ps, cooled it to 1400 K in 9 ps and then to 100 K, and relaxed it. r²SCAN at 500 eV (PAW, Γ point, dipole correction) then relaxed it for up to 12 steps, towards 0.12 eV/Å. Atoms tagged 0 stayed where the potentials put them, and those tagged 2 moved as one body. The undoped stacks' and crystalline oxides' values were calculated beforehand in the DFT code, with the same PAW files. A threshold shift is the vacuum step of a blank, which is the same stack with a layer of HfO₂, less this stack's.", "check_against_measurements": "This method missed its check: for six elements, differences between mean shifts were 0.32 V off, where 0.25 was allowed and predicting no change gives 0.44. That supports a large change's direction, and not its size. The other quantities are unchecked. No measured shift was compared for Be.", "limits": "There is no silicon channel, gate metal or fixed charge, and the layer was put at the interface by hand. The potentials have no explicit long-range electrostatics. PET-MAD's energies favour large dipoles more than r²SCAN's do, so it probably exaggerates differences between layers. The slab's free faces can set its gap. The melt's height is fixed by an assumed volume for each oxide, which the added thickness mostly repeats.", "note": "This is one small glass. Its step scatters from glass to glass by 0.6 to 1.2 V, depending on the layer, so only the mean of many is a prediction. A state's shares are as the DFT code divides it among the atoms, and another division would give other shares.", "zero_of_the_shifts": "The blank only adds HfO₂ to HfO₂, which should shift nothing, yet its vacuum step lies 0.26 ± 0.05 V from that of the stack with no layer, for an unknown cause. So the zero of these shifts is unsure by about that much, and those from the blank were mostly more negative than the measured ones.", "threshold_shift_of_all_cells_V": {"mean": 0.151, "standard_error": 0.078, "cells": 127, "mean_from_the_stack_with_no_layer": 0.411}, "r2SCAN": {"vacuum_step_hafnia_less_silica_eV": -1.586, "slab_gap_eV": 3.726, "highest_filled_state_shares": {"O": 0.95, "Si": 0.03, "Hf": 0.0, "Be": 0.02}, "lowest_empty_state_shares": {"O": 0.41, "Si": 0.0, "Hf": 0.59, "Be": 0.0}, "threshold_shift_V": 0.168, "largest_force_left_eV_per_angstrom": 0.068, "dopants": {"Be": {"effective_coordination_number": 3.27, "oxygen_bond_angstrom": 1.589, "share_of_its_oxygens_on_Si": 0.75, "share_of_its_oxygens_on_Hf": 0.54}}, "Si_O_Si_bridges": 37, "oxygens_on_one_Si": 22, "O_O_bonds": 0}, "structure_from_the_learned_potentials": {"cell_angstrom": [10.5, 10.5, 28.0], "elements": "O O O O O O Si O O O O O Si Si O O Si O O Si O O Si Si O O O Si O Si Si O O O O O Si O O O Si O O Si Si Si O Si Si Si Si Si O O Si Si O O O O O Si O O Si O O O O O O O Hf O Hf Hf O Hf Hf Hf O Hf O O O O O O O Hf Hf O Hf Hf O O O O Hf O O O Hf O O O O Hf O O O O O Hf O O O Hf Hf Hf O Hf O O O Hf Hf O O O O O O O O O O Hf Hf O O O Hf O Be O Be O O O Be Be Be Be O O O Be O Be", "tags": "1101110100001111010000111111010101100110101000101111100111111001100000012111212122221221212121112122112121121112211121111222212211221222212111221111111111111111", "positions_angstrom": [[3.698, 1.683, 13.909], [6.914, 2.462, 11.62], [5.738, 10.232, 6.509], [3.918, 9.48, 13.164], [3.594, 4.283, 13.214], [4.421, 2.129, 10.732], [6.43, 6.566, 7.737], [9.991, 4.454, 13.203], [1.25, 0.537, 7.622], [0.655, 1.933, 5.502], [3.642, 8.702, 6.947], [6.142, 5.999, 9.259], [10.23, 3.361, 14.364], [5.071, 6.744, 10.274], [10.074, 1.284, 9.295], [6.326, 10.368, 10.628], [0.728, 7.141, 8.138], [2.189, 1.77, 9.711], [9.621, 7.134, 5.591], [8.644, 1.46, 8.476], [10.139, 5.967, 7.895], [3.02, 0.403, 5.829], [5.817, 4.294, 15.354], [2.724, 7.119, 14.974], [6.282, 8.267, 14.09], [5.747, 0.822, 12.927], [10.056, 6.71, 11.835], [3.453, 5.707, 12.472], [0.461, 9.756, 5.396], [7.049, 6.844, 14.465], [0.999, 1.764, 8.658], [4.586, 5.583, 11.312], [2.16, 6.698, 7.486], [0.971, 7.32, 9.714], [10.314, 1.41, 17.026], [4.944, 6.432, 7.023], [1.363, 0.512, 6.005], [7.858, 2.561, 9.317], [7.976, 6.262, 13.28], [7.773, 0.113, 8.25], [3.646, 1.071, 9.824], [8.379, 9.39, 6.08], [9.831, 4.131, 15.753], [7.14, 9.61, 7.137], [4.124, 10.233, 6.886], [3.674, 7.267, 7.658], [8.026, 10.46, 15.042], [10.28, 2.947, 6.486], [0.998, 7.172, 11.311], [9.059, 5.478, 12.315], [2.66, 9.786, 12.136], [9.053, 0.389, 13.824], [1.702, 0.364, 15.193], [0.056, 8.493, 7.542], [9.87, 8.713, 6.09], [6.917, 0.819, 11.767], [1.862, 0.619, 12.582], [1.671, 8.571, 11.821], [6.212, 3.388, 14.093], [2.197, 5.525, 15.092], [8.311, 0.318, 12.379], [9.252, 5.818, 6.539], [8.962, 2.128, 7.024], [5.274, 7.991, 11.363], [2.087, 1.402, 14.02], [9.746, 4.379, 5.895], [3.961, 7.389, 9.253], [6.796, 8.162, 7.8], [7.65, 5.815, 6.944], [4.055, 0.388, 8.38], [0.745, 3.134, 7.802], [3.59, 10.13, 10.748], [5.175, 6.61, 21.074], [1.358, 3.823, 17.809], [5.093, 0.301, 17.24], [8.757, 5.433, 16.9], [5.175, 2.726, 22.547], [6.925, 8.186, 18.483], [3.425, 4.021, 22.177], [1.706, 0.35, 17.272], [1.675, 2.726, 22.549], [6.926, 9.273, 22.175], [10.425, 0.243, 20.789], [6.925, 2.772, 20.593], [8.695, 9.334, 18.586], [5.178, 7.978, 22.545], [5.175, 10.418, 22.599], [5.154, 1.621, 18.941], [3.423, 2.771, 20.592], [1.781, 5.632, 17.181], [3.425, 9.272, 22.175], [8.485, 6.774, 18.726], [6.923, 4.022, 22.177], [10.339, 2.731, 18.511], [3.371, 9.68, 17.04], [3.43, 5.03, 18.095], [3.425, 0.244, 20.785], [8.626, 1.529, 18.962], [8.673, 6.608, 21.075], [10.429, 8.022, 20.588], [6.832, 9.309, 16.82], [0.012, 9.419, 16.665], [10.426, 9.27, 22.176], [1.674, 1.619, 18.977], [3.426, 5.494, 20.788], [7.878, 6.915, 15.864], [5.174, 9.333, 18.746], [1.675, 6.608, 21.073], [3.413, 1.649, 17.045], [10.469, 6.566, 17.043], [6.928, 1.439, 17.063], [8.676, 7.977, 22.546], [8.675, 10.419, 22.604], [6.983, 2.904, 18.427], [10.226, 9.848, 13.892], [5.288, 10.443, 15.274], [10.426, 2.77, 20.595], [8.614, 0.202, 17.072], [10.42, 8.173, 18.354], [3.506, 3.014, 18.49], [3.229, 7.183, 16.557], [5.176, 1.359, 21.074], [3.426, 8.021, 20.59], [1.675, 5.168, 22.6], [5.175, 5.168, 22.601], [5.06, 2.728, 12.607], [1.675, 1.358, 21.076], [8.676, 2.727, 22.55], [5.252, 6.815, 18.812], [5.389, 4.05, 18.802], [8.672, 5.168, 22.603], [6.924, 5.494, 20.787], [6.907, 4.269, 16.612], [6.929, 8.023, 20.589], [1.675, 7.976, 22.544], [6.928, 0.246, 20.787], [1.676, 10.417, 22.602], [3.404, 8.264, 18.427], [10.424, 4.022, 22.179], [1.594, 9.341, 18.71], [4.285, 3.984, 15.788], [8.771, 4.045, 18.415], [8.677, 1.359, 21.078], [10.423, 5.494, 20.789], [6.612, 9.607, 15.187], [1.361, 2.87, 14.295], [3.17, 4.278, 14.759], [1.704, 6.857, 18.884], [3.766, 6.956, 13.59], [9.446, 1.968, 14.119], [4.648, 0.313, 13.954], [0.685, 9.414, 14.994], [7.805, 3.337, 10.607], [5.158, 9.484, 10.855], [1.621, 8.181, 14.702], [8.366, 4.666, 11.145], [5.831, 5.829, 14.793], [4.847, 5.393, 18.415], [2.042, 6.007, 11.796], [4.927, 8.207, 13.137]]}, "structure_after_r2SCAN": {"cell_angstrom": [10.5, 10.5, 28.0], "elements": "O O O O O O Si O O O O O Si Si O O Si O O Si O O Si Si O O O Si O Si Si O O O O O Si O O O Si O O Si Si Si O Si Si Si Si Si O O Si Si O O O O O Si O O Si O O O O O O O Hf O Hf Hf O Hf Hf Hf O Hf O O O O O O O Hf Hf O Hf Hf O O O O Hf O O O Hf O O O O Hf O O O O O Hf O O O Hf Hf Hf O Hf O O O Hf Hf O O O O O O O O O O Hf Hf O O O Hf O Be O Be O O O Be Be Be Be O O O Be O Be", "tags": "1101110100001111010000111111010101100110101000101111100111111001100000012111212122221221212121112122112121121112211121111222212211221222212111221111111111111111", "positions_angstrom": [[3.684, 1.257, 13.792], [6.935, 2.074, 11.568], [5.738, 10.232, 6.509], [3.831, 9.118, 13.098], [3.556, 3.872, 12.977], [4.446, 1.94, 10.692], [6.43, 6.566, 7.737], [10.043, 4.034, 13.138], [1.25, 0.537, 7.622], [0.655, 1.933, 5.502], [3.642, 8.702, 6.947], [6.142, 5.999, 9.259], [10.253, 2.891, 14.256], [5.019, 6.621, 10.247], [10.073, 1.282, 9.29], [6.275, 10.065, 10.44], [0.728, 7.141, 8.138], [2.165, 1.7, 9.741], [9.621, 7.134, 5.591], [8.644, 1.46, 8.476], [10.139, 5.967, 7.895], [3.02, 0.403, 5.829], [5.727, 3.829, 15.222], [2.638, 6.596, 14.802], [6.237, 7.823, 14.059], [5.713, 0.378, 12.76], [10.006, 6.387, 11.891], [3.379, 5.327, 12.295], [0.461, 9.756, 5.396], [6.945, 6.435, 14.587], [0.999, 1.764, 8.658], [4.5, 5.372, 11.133], [2.16, 6.698, 7.486], [0.878, 7.192, 9.729], [10.277, 0.845, 16.794], [4.944, 6.432, 7.023], [1.363, 0.512, 6.005], [7.866, 2.572, 9.305], [8.172, 5.867, 13.69], [7.773, 0.113, 8.25], [3.589, 0.933, 9.826], [8.379, 9.39, 6.08], [9.791, 3.561, 15.67], [7.14, 9.61, 7.137], [4.124, 10.233, 6.886], [3.674, 7.267, 7.658], [8.015, 10.033, 14.847], [10.28, 2.947, 6.486], [0.924, 6.866, 11.297], [9.054, 5.16, 12.463], [2.606, 9.471, 12.054], [9.059, -0.082, 13.632], [1.666, -0.136, 15.012], [0.056, 8.493, 7.542], [9.87, 8.713, 6.09], [6.908, 0.434, 11.62], [1.781, 0.302, 12.463], [1.669, 8.219, 11.816], [6.291, 2.973, 13.996], [2.098, 5.014, 14.864], [8.294, -0.127, 12.197], [9.252, 5.818, 6.539], [8.962, 2.128, 7.024], [5.233, 7.788, 11.392], [2.077, 0.975, 13.93], [9.746, 4.379, 5.895], [3.961, 7.389, 9.253], [6.796, 8.162, 7.8], [7.65, 5.815, 6.944], [4.055, 0.388, 8.38], [0.745, 3.134, 7.802], [3.532, 9.936, 10.698], [5.122, 5.944, 20.846], [1.305, 3.246, 17.686], [5.066, -0.287, 17.075], [8.663, 4.866, 16.817], [5.121, 2.06, 22.319], [6.895, 7.511, 18.155], [3.371, 3.356, 21.949], [1.671, -0.259, 17.072], [1.622, 2.06, 22.322], [6.873, 8.607, 21.947], [10.372, -0.423, 20.561], [6.871, 2.106, 20.365], [8.636, 8.673, 18.353], [5.124, 7.312, 22.317], [5.121, 9.752, 22.371], [5.092, 0.987, 18.739], [3.37, 2.105, 20.364], [1.698, 5.025, 16.962], [3.372, 8.606, 21.947], [8.489, 6.108, 18.595], [6.869, 3.356, 21.949], [10.285, 2.121, 18.29], [3.35, 9.096, 16.857], [3.378, 4.424, 17.809], [3.372, -0.422, 20.558], [8.585, 0.889, 18.734], [8.62, 5.942, 20.847], [10.375, 7.356, 20.361], [6.796, 8.878, 16.635], [-0.043, 8.856, 16.464], [10.372, 8.604, 21.948], [1.603, 0.987, 18.756], [3.373, 4.828, 20.56], [7.502, 6.48, 16.158], [5.169, 8.663, 18.508], [1.621, 5.942, 20.845], [3.351, 1.083, 16.84], [10.379, 5.995, 16.811], [6.885, 0.934, 16.864], [8.622, 7.311, 22.318], [8.621, 9.753, 22.376], [6.899, 2.327, 18.247], [10.183, 9.323, 13.687], [5.274, 10.022, 15.099], [10.373, 2.104, 20.367], [8.565, -0.355, 16.916], [10.384, 7.568, 18.152], [3.409, 2.419, 18.286], [3.169, 6.608, 16.367], [5.123, 0.693, 20.847], [3.373, 7.355, 20.362], [1.621, 4.502, 22.372], [5.121, 4.502, 22.374], [5.078, 2.33, 12.569], [1.622, 0.692, 20.849], [8.623, 2.061, 22.322], [5.195, 6.163, 18.587], [5.277, 3.417, 18.646], [8.618, 4.502, 22.375], [6.87, 4.828, 20.56], [6.783, 3.79, 16.506], [6.875, 7.357, 20.362], [1.621, 7.31, 22.316], [6.874, -0.42, 20.559], [1.623, 9.751, 22.375], [3.377, 7.643, 18.218], [10.371, 3.356, 21.951], [1.555, 8.714, 18.496], [4.185, 3.457, 15.51], [8.704, 3.435, 18.239], [8.624, 0.693, 20.85], [10.369, 4.828, 20.561], [6.601, 9.214, 15.014], [1.422, 2.472, 14.255], [3.024, 3.736, 14.502], [1.639, 6.218, 18.656], [3.706, 6.529, 13.456], [9.559, 1.476, 13.896], [4.617, -0.102, 13.805], [0.591, 8.868, 14.814], [7.738, 3.139, 10.685], [5.081, 9.266, 10.798], [1.528, 7.652, 14.57], [8.147, 4.462, 11.37], [5.739, 5.378, 14.688], [4.781, 4.759, 18.187], [1.951, 5.64, 11.66], [4.858, 7.841, 13.062]]}, "run_times": ["melt and quench of 2 cells with the learned potential PET-MAD, 64 runs (160 atoms): 2,552 to 5,423 s each on 4 vCPUs (AMD EPYC, Intel Xeon).", "r²SCAN relaxation, 127 runs (160 atoms): 100 to 763 s each on 16 vCPUs (AMD EPYC, Intel Xeon).", "HSE06 single point, 4 runs (160 atoms): 381 to 795 s each on 16 vCPUs (AMD EPYC, Intel Xeon)."]}